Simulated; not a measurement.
{"series": "Hf0.5Zr0.5O2 with n Al on cation sites and n Ta on cation sites, in a cell of 32 formula units, stress-free", "what_changes": "the number n", "about": "These values are gathered from the members' own records, and the series may have further members that aren't given here. A pair of members is compared in the methods that have both. The methods disagree on it if two put it in opposite orders, each by more than any stated margin, and it's otherwise too close to tell if one is within that margin. Signs are counted likewise. A percentage is null where the mean size is within the margin. Agreement between methods doesn't show that they're right.", "quantities": [{"quantity": "the monoclinic (P2₁/c) phase's energy over the polar phase's, in meV per formula unit", "methods_and_checks": ["DFT, from structures that the learned potential PET-MAD proposed. Each semilocal functional has its own relaxations, and any other method is a single point on those of r²SCAN+rVV10. The nearest checks against measurements follow, for r²SCAN+rVV10. The tetragonal phase's energy over the monoclinic's at 0 K, against the heats of that change in hot HfO2 and ZrO2: 28% too high on 2 values (mark 30%); the change is 98% off. This missed our marks. Whether the dopants with which one lab found a high remanent polarisation (Y, La, Sr, Ba, Nd, Sm and Er) favour polar over monoclinic HfO2, at 6.25%, more than those with a low one (Al, Ga, In, Mg, Co and Ni): 42 of 42 pairs go the right way. This met our marks. The order within either group wasn't tested. Which way HfO2's phases move with more Y, Sr, Ba, Mg or Ce, against experiment: 5 of 6 go the right way. This met our marks. The wrong one is Mg's."], "members": [{"member": "n = 0 (Hf16Zr16O64)", "r²SCAN+rVV10": -38.9, "r²SCAN": -55.7, "PBEsol": -56.4, "LDA": -44.2, "HSE06": -65.6}, {"member": "n = 1 (Hf15Zr15AlTaO64)", "r²SCAN+rVV10": -40.8, "r²SCAN": -56.9, "PBEsol": -57.9, "LDA": -46.3, "HSE06": -67.7}, {"member": "n = 2 (Hf14Zr14Al2Ta2O64)", "r²SCAN+rVV10": -38.7, "r²SCAN": -54.3, "PBEsol": -55.4, "LDA": -44.3, "HSE06": -66.3}, {"member": "n = 4 (Hf12Zr12Al4Ta4O64)", "r²SCAN+rVV10": -47.9, "r²SCAN": -55.9, "PBEsol": -63.1, "LDA": -55.4, "HSE06": -66.8}], "agreement": {"margin": 2.0, "all methods": {"on_each_member's_sign": {"agree": 4, "disagree": 0}, "on_each_pair's_order": {"agree": 0, "disagree": 0, "too_close_to_tell": 6}}, "r²SCAN against r²SCAN+rVV10": {"on_each_member's_sign": {"agree": 4, "disagree": 0}, "on_each_pair's_order": {"agree": 1, "disagree": 0, "too_close_to_tell": 5}, "mean_difference": -14.1, "mean_absolute_difference_as_percent_of_the_mean_size": 34.0, "mean_absolute_difference_in_changes_between_members_as_percent_of_their_mean_size": 91.2}, "PBEsol against r²SCAN+rVV10": {"on_each_member's_sign": {"agree": 4, "disagree": 0}, "on_each_pair's_order": {"agree": 4, "disagree": 0, "too_close_to_tell": 2}, "mean_difference": -16.6, "mean_absolute_difference_as_percent_of_the_mean_size": 40.0, "mean_absolute_difference_in_changes_between_members_as_percent_of_their_mean_size": 24.7}, "LDA against r²SCAN+rVV10": {"on_each_member's_sign": {"agree": 4, "disagree": 0}, "on_each_pair's_order": {"agree": 3, "disagree": 0, "too_close_to_tell": 3}, "mean_difference": -5.97, "mean_absolute_difference_as_percent_of_the_mean_size": 14.4, "mean_absolute_difference_in_changes_between_members_as_percent_of_their_mean_size": 22.7}, "HSE06 against r²SCAN+rVV10": {"on_each_member's_sign": {"agree": 4, "disagree": 0}, "on_each_pair's_order": {"agree": 0, "disagree": 0, "too_close_to_tell": 6}, "mean_difference": -25.0, "mean_absolute_difference_as_percent_of_the_mean_size": 60.2, "mean_absolute_difference_in_changes_between_members_as_percent_of_their_mean_size": 89.2}}}, {"quantity": "the tetragonal (P4₂/nmc) phase's energy over the polar phase's, in meV per formula unit", "methods_and_checks": ["DFT, from structures that the learned potential PET-MAD proposed. Each semilocal functional has its own relaxations, and any other method is a single point on those of r²SCAN+rVV10. The nearest checks against measurements follow, for r²SCAN+rVV10. The tetragonal phase's energy over the monoclinic's at 0 K, against the heats of that change in hot HfO2 and ZrO2: 28% too high on 2 values (mark 30%); the change is 98% off. This missed our marks. Whether the dopants with which one lab found a high remanent polarisation (Y, La, Sr, Ba, Nd, Sm and Er) favour polar over monoclinic HfO2, at 6.25%, more than those with a low one (Al, Ga, In, Mg, Co and Ni): 42 of 42 pairs go the right way. This met our marks. The order within either group wasn't tested. Which way HfO2's phases move with more Y, Sr, Ba, Mg or Ce, against experiment: 5 of 6 go the right way. This met our marks. The wrong one is Mg's."], "members": [{"member": "n = 0 (Hf16Zr16O64)", "r²SCAN+rVV10": 53.9, "r²SCAN": 56.4, "PBEsol": 50.5, "LDA": 39.2, "HSE06": 54.2}, {"member": "n = 1 (Hf15Zr15AlTaO64)", "r²SCAN+rVV10": 35.0, "r²SCAN": 35.2, "PBEsol": 34.8, "LDA": 26.4, "HSE06": 34.2}, {"member": "n = 2 (Hf14Zr14Al2Ta2O64)", "note": "Its own record lists a doubt. The cell that is listed as tetragonal is so only on average. It has distorted with the cell's own period, and only 54% of the Hf and Zr that could have eight bonds keep them. An undistorted tetragonal phase would lie higher.", "r²SCAN+rVV10": 17.8, "r²SCAN": 12.0, "PBEsol": 17.7, "LDA": 17.2, "HSE06": 10.1}, {"member": "n = 4 (Hf12Zr12Al4Ta4O64)", "note": "Its own record lists a doubt. The cell that is listed as tetragonal is so only on average. It has distorted with the cell's own period, and only 33% of the Hf and Zr that could have eight bonds keep them. An undistorted tetragonal phase would lie higher.", "r²SCAN+rVV10": -7.0, "r²SCAN": -7.7, "PBEsol": -8.1, "LDA": -7.4, "HSE06": -8.4}], "agreement": {"margin": 2.0, "all methods": {"on_each_member's_sign": {"agree": 4, "disagree": 0}, "on_each_pair's_order": {"agree": 6, "disagree": 0}}, "r²SCAN against r²SCAN+rVV10": {"on_each_member's_sign": {"agree": 4, "disagree": 0}, "on_each_pair's_order": {"agree": 6, "disagree": 0}, "mean_difference": -0.95, "mean_absolute_difference_as_percent_of_the_mean_size": 8.1, "mean_absolute_difference_in_changes_between_members_as_percent_of_their_mean_size": 12.9}, "PBEsol against r²SCAN+rVV10": {"on_each_member's_sign": {"agree": 4, "disagree": 0}, "on_each_pair's_order": {"agree": 6, "disagree": 0}, "mean_difference": -1.2, "mean_absolute_difference_as_percent_of_the_mean_size": 4.2, "mean_absolute_difference_in_changes_between_members_as_percent_of_their_mean_size": 5.4}, "LDA against r²SCAN+rVV10": {"on_each_member's_sign": {"agree": 4, "disagree": 0}, "on_each_pair's_order": {"agree": 6, "disagree": 0}, "mean_difference": -6.07, "mean_absolute_difference_as_percent_of_the_mean_size": 21.4, "mean_absolute_difference_in_changes_between_members_as_percent_of_their_mean_size": 25.5}, "HSE06 against r²SCAN+rVV10": {"on_each_member's_sign": {"agree": 4, "disagree": 0}, "on_each_pair's_order": {"agree": 6, "disagree": 0}, "mean_difference": -2.4, "mean_absolute_difference_as_percent_of_the_mean_size": 9.0, "mean_absolute_difference_in_changes_between_members_as_percent_of_their_mean_size": 12.3}}}, {"quantity": "the polar phase's gap, in eV", "methods_and_checks": ["DFT, from structures that the learned potential PET-MAD proposed. Each semilocal functional has its own relaxations, and any other method is a single point on those of r²SCAN+rVV10. The gap counts a defect's level. The nearest checks against measurements follow. The HSE06 gap, against a film of Hf0.5Zr0.5O2: 6% too high on 1 value (mark 10%). This met our marks."], "members": [{"member": "n = 0 (Hf16Zr16O64)", "r²SCAN+rVV10": 4.58, "r²SCAN": 4.58, "PBEsol": 4.03, "LDA": 4.05, "HSE06": 5.72}, {"member": "n = 1 (Hf15Zr15AlTaO64)", "r²SCAN+rVV10": 4.12, "r²SCAN": 4.13, "PBEsol": 3.64, "LDA": 3.62, "HSE06": 5.26}, {"member": "n = 2 (Hf14Zr14Al2Ta2O64)", "r²SCAN+rVV10": 4.21, "r²SCAN": 4.23, "PBEsol": 3.72, "LDA": 3.71, "HSE06": 5.36}, {"member": "n = 4 (Hf12Zr12Al4Ta4O64)", "r²SCAN+rVV10": 4.09, "r²SCAN": 4.2, "PBEsol": 3.6, "LDA": 3.53, "HSE06": 5.24}], "agreement": {"margin": 0.03, "all methods": {"on_each_member's_sign": {"agree": 4, "disagree": 0}, "on_each_pair's_order": {"agree": 4, "disagree": 1, "too_close_to_tell": 1}}, "r²SCAN against r²SCAN+rVV10": {"on_each_member's_sign": {"agree": 4, "disagree": 0}, "on_each_pair's_order": {"agree": 4, "disagree": 0, "too_close_to_tell": 2}, "mean_difference": 0.035, "mean_absolute_difference_as_percent_of_the_mean_size": 0.8, "mean_absolute_difference_in_changes_between_members_as_percent_of_their_mean_size": 21.8}, "PBEsol against r²SCAN+rVV10": {"on_each_member's_sign": {"agree": 4, "disagree": 0}, "on_each_pair's_order": {"agree": 5, "disagree": 0, "too_close_to_tell": 1}, "mean_difference": -0.502, "mean_absolute_difference_as_percent_of_the_mean_size": 11.8, "mean_absolute_difference_in_changes_between_members_as_percent_of_their_mean_size": 13.5}, "LDA against r²SCAN+rVV10": {"on_each_member's_sign": {"agree": 4, "disagree": 0}, "on_each_pair's_order": {"agree": 5, "disagree": 0, "too_close_to_tell": 1}, "mean_difference": -0.523, "mean_absolute_difference_as_percent_of_the_mean_size": 12.3, "mean_absolute_difference_in_changes_between_members_as_percent_of_their_mean_size": 13.5}, "HSE06 against r²SCAN+rVV10": {"on_each_member's_sign": {"agree": 4, "disagree": 0}, "on_each_pair's_order": {"agree": 5, "disagree": 0, "too_close_to_tell": 1}, "mean_difference": 1.15, "mean_absolute_difference_as_percent_of_the_mean_size": 26.9, "mean_absolute_difference_in_changes_between_members_as_percent_of_their_mean_size": 2.6}}}, {"quantity": "the barrier to uniform reversal by the tetragonal structure, in meV per formula unit", "methods_and_checks": ["DFT, from structures that the learned potential PET-MAD proposed. Each semilocal functional has its own relaxations, and any other method is a single point on those of r²SCAN+rVV10. A barrier is its top over the starting state, so it leaves out the larger climb from any lower structure on the way. Barriers have no measured values. The nearest checks against measurements follow, for r²SCAN+rVV10. The steepest slope of a uniform reversal's energy against its polarisation, on the route where it's least, against the coercive fields along c of (111) HfO2 films with Ce, Y or Zr: 7.7 times as large on 5 values (mark 50%). This missed our marks. Films switch by nuclei and moving walls."], "members": [{"member": "n = 0 (Hf16Zr16O64)", "r²SCAN+rVV10": 62.2, "r²SCAN": 61.1, "PBEsol": 59.2, "LDA": 56.9, "HSE06": 59.4}, {"member": "n = 1 (Hf15Zr15AlTaO64)", "r²SCAN+rVV10": 47.3, "r²SCAN": 45.6, "PBEsol": 46.9, "LDA": 44.5, "HSE06": 42.8}, {"member": "n = 2 (Hf14Zr14Al2Ta2O64)", "r²SCAN+rVV10": 42.2, "r²SCAN": 37.0, "PBEsol": 44.6, "LDA": 45.5, "HSE06": 34.2}, {"member": "n = 4 (Hf12Zr12Al4Ta4O64)", "note": "No value, as the reversed state relaxed to a structure nearer to the Pbcn phase."}], "agreement": {"margin": 2.0, "all methods": {"on_each_member's_sign": {"agree": 3, "disagree": 0}, "on_each_pair's_order": {"agree": 2, "disagree": 0, "too_close_to_tell": 1}}, "r²SCAN against r²SCAN+rVV10": {"on_each_member's_sign": {"agree": 3, "disagree": 0}, "on_each_pair's_order": {"agree": 3, "disagree": 0}, "mean_difference": -2.67, "mean_absolute_difference_as_percent_of_the_mean_size": 5.3, "mean_absolute_difference_in_changes_between_members_as_percent_of_their_mean_size": 20.5}, "PBEsol against r²SCAN+rVV10": {"on_each_member's_sign": {"agree": 3, "disagree": 0}, "on_each_pair's_order": {"agree": 3, "disagree": 0}, "mean_difference": -0.333, "mean_absolute_difference_as_percent_of_the_mean_size": 3.8, "mean_absolute_difference_in_changes_between_members_as_percent_of_their_mean_size": 27.0}, "LDA against r²SCAN+rVV10": {"on_each_member's_sign": {"agree": 3, "disagree": 0}, "on_each_pair's_order": {"agree": 2, "disagree": 0, "too_close_to_tell": 1}, "mean_difference": -1.6, "mean_absolute_difference_as_percent_of_the_mean_size": 7.5, "mean_absolute_difference_in_changes_between_members_as_percent_of_their_mean_size": 43.0}, "HSE06 against r²SCAN+rVV10": {"on_each_member's_sign": {"agree": 3, "disagree": 0}, "on_each_pair's_order": {"agree": 3, "disagree": 0}, "mean_difference": -5.1, "mean_absolute_difference_as_percent_of_the_mean_size": 10.1, "mean_absolute_difference_in_changes_between_members_as_percent_of_their_mean_size": 26.0}}}, {"quantity": "the barrier to uniform reversal across the cation planes, in meV per formula unit", "methods_and_checks": ["DFT, from structures that the learned potential PET-MAD proposed. Each semilocal functional has its own relaxations, and any other method is a single point on those of r²SCAN+rVV10. A barrier is its top over the starting state, so it leaves out the larger climb from any lower structure on the way. Barriers have no measured values. The nearest checks against measurements follow, for r²SCAN+rVV10. The steepest slope of a uniform reversal's energy against its polarisation, on the route where it's least, against the coercive fields along c of (111) HfO2 films with Ce, Y or Zr: 7.7 times as large on 5 values (mark 50%). This missed our marks. Films switch by nuclei and moving walls."], "members": [{"member": "n = 0 (Hf16Zr16O64)", "r²SCAN+rVV10": 148.2, "r²SCAN": 161.8, "PBEsol": 152.4, "LDA": 148.3, "HSE06": 181.5}, {"member": "n = 1 (Hf15Zr15AlTaO64)", "r²SCAN+rVV10": 145.6, "r²SCAN": 159.7, "PBEsol": 148.4, "LDA": 143.5, "HSE06": 178.6}, {"member": "n = 2 (Hf14Zr14Al2Ta2O64)", "r²SCAN+rVV10": 143.3, "r²SCAN": 158.0, "PBEsol": 144.0, "LDA": 139.2, "HSE06": 174.9}, {"member": "n = 4 (Hf12Zr12Al4Ta4O64)", "note": "Its own record lists a doubt. In r²SCAN, the reversed state of the route across the cation planes relaxed to a structure nearer to the Pbcn phase.", "r²SCAN+rVV10": 151.3, "PBEsol": 142.7, "LDA": 130.5, "HSE06": 188.5}], "agreement": {"margin": 2.0, "all methods": {"on_each_member's_sign": {"agree": 4, "disagree": 0}, "on_each_pair's_order": {"agree": 2, "disagree": 3, "too_close_to_tell": 1}}, "PBEsol against r²SCAN+rVV10": {"on_each_member's_sign": {"agree": 4, "disagree": 0}, "on_each_pair's_order": {"agree": 3, "disagree": 2, "too_close_to_tell": 1}, "mean_difference": -0.225, "mean_absolute_difference_as_percent_of_the_mean_size": 2.8, "mean_absolute_difference_in_changes_between_members_as_percent_of_their_mean_size": 152.3}, "LDA against r²SCAN+rVV10": {"on_each_member's_sign": {"agree": 4, "disagree": 0}, "on_each_pair's_order": {"agree": 3, "disagree": 3}, "mean_difference": -6.73, "mean_absolute_difference_as_percent_of_the_mean_size": 4.6, "mean_absolute_difference_in_changes_between_members_as_percent_of_their_mean_size": 243.2}, "HSE06 against r²SCAN+rVV10": {"on_each_member's_sign": {"agree": 4, "disagree": 0}, "on_each_pair's_order": {"agree": 6, "disagree": 0}, "mean_difference": 33.8, "mean_absolute_difference_as_percent_of_the_mean_size": 23.0, "mean_absolute_difference_in_changes_between_members_as_percent_of_their_mean_size": 64.3}, "r²SCAN against r²SCAN+rVV10": {"on_each_member's_sign": {"agree": 3, "disagree": 0}, "on_each_pair's_order": {"agree": 2, "disagree": 0, "too_close_to_tell": 1}, "mean_difference": 14.1, "mean_absolute_difference_as_percent_of_the_mean_size": 9.7, "mean_absolute_difference_in_changes_between_members_as_percent_of_their_mean_size": 22.4}}}, {"quantity": "the barrier on the lowest free path found, in meV per formula unit", "methods_and_checks": ["DFT, from structures that the learned potential PET-MAD proposed. Each semilocal functional has its own relaxations, and any other method is a single point on those of r²SCAN+rVV10. A barrier is its top over the starting state, so it leaves out the larger climb from any lower structure on the way. On a free path the rows of atoms needn't reverse in step, so its barrier depends on the cell's size. The main method is r²SCAN+rVV10. The other methods have only the saddle that is highest in the main one. Barriers have no measured values. The nearest checks against measurements follow, for r²SCAN+rVV10. The steepest slope of a uniform reversal's energy against its polarisation, on the route where it's least, against the coercive fields along c of (111) HfO2 films with Ce, Y or Zr: 7.7 times as large on 5 values (mark 50%). This missed our marks. Films switch by nuclei and moving walls."], "members": [{"member": "n = 0 (Hf16Zr16O64)", "r²SCAN+rVV10": 56.8, "r²SCAN": 61.4, "PBEsol": 56.3, "LDA": 55.9}, {"member": "n = 1 (Hf15Zr15AlTaO64)", "r²SCAN+rVV10": 40.6, "r²SCAN": 39.6, "PBEsol": 40.1, "LDA": 35.7}, {"member": "n = 2 (Hf14Zr14Al2Ta2O64)", "r²SCAN+rVV10": 27.3, "r²SCAN": 22.8, "PBEsol": 28.0, "LDA": 29.2, "HSE06": 21.6}, {"member": "n = 4 (Hf12Zr12Al4Ta4O64)", "note": "Not every route had a reversed state to search towards. Its own record lists a doubt. In LDA no saddle was found near the free path's top, so it has no value there. The structure found as the free path's top lies no higher than an end of its path in HSE06 (-4.3 meV per formula unit), so it's no top there, and isn't given as a barrier. The free path's top lies at 0.31 eV a cell in PET-MAD and 0.62 in r²SCAN+rVV10, where an atom has moved 0.17 Å from the path. So the search is a poor guide here, and it wasn't tested that this saddle still joins the two states.", "r²SCAN+rVV10": 19.3, "r²SCAN": 6.9, "PBEsol": 23.4}]}, {"quantity": "the polarisation that reverses by the tetragonal structure, in μC/cm²", "methods_and_checks": ["DFT, from structures that the learned potential PET-MAD proposed. Each semilocal functional has its own relaxations, and any other method is a single point on those of r²SCAN+rVV10. The nearest checks against measurements follow, for r²SCAN+rVV10. The polarisation by the tetragonal route, against spontaneous ones inferred from Y-doped HfO2 films: 12% off on 3 values (mark 20%). This met our marks. That polarisation, against √3 times the remanent one of (111) HfO2 films with Ce, Y or Zr: 2.1 times as large on 5 values (mark 20%); the changes are 46% off; 2 of 2 go the right way. This missed our marks. A remanent value counts only the part of a film that is polar and switches."], "members": [{"member": "n = 0 (Hf16Zr16O64)", "r²SCAN+rVV10": 53.8, "r²SCAN": 52.0, "PBEsol": 54.5, "LDA": 56.7}, {"member": "n = 1 (Hf15Zr15AlTaO64)", "r²SCAN+rVV10": 51.4, "r²SCAN": 49.2, "PBEsol": 52.2, "LDA": 54.8}, {"member": "n = 2 (Hf14Zr14Al2Ta2O64)", "r²SCAN+rVV10": 48.6, "r²SCAN": 45.6, "PBEsol": 49.5, "LDA": 52.6}, {"member": "n = 4 (Hf12Zr12Al4Ta4O64)", "note": "No value, as the reversed state relaxed to a structure nearer to the Pbcn phase."}], "agreement": {"margin": 0.3, "all methods": {"on_each_member's_sign": {"agree": 3, "disagree": 0}, "on_each_pair's_order": {"agree": 3, "disagree": 0}}, "r²SCAN against r²SCAN+rVV10": {"on_each_member's_sign": {"agree": 3, "disagree": 0}, "on_each_pair's_order": {"agree": 3, "disagree": 0}, "mean_difference": -2.33, "mean_absolute_difference_as_percent_of_the_mean_size": 4.6, "mean_absolute_difference_in_changes_between_members_as_percent_of_their_mean_size": 23.1}, "PBEsol against r²SCAN+rVV10": {"on_each_member's_sign": {"agree": 3, "disagree": 0}, "on_each_pair's_order": {"agree": 3, "disagree": 0}, "mean_difference": 0.8, "mean_absolute_difference_as_percent_of_the_mean_size": 1.6, "mean_absolute_difference_in_changes_between_members_as_percent_of_their_mean_size": 3.8}, "LDA against r²SCAN+rVV10": {"on_each_member's_sign": {"agree": 3, "disagree": 0}, "on_each_pair's_order": {"agree": 3, "disagree": 0}, "mean_difference": 3.43, "mean_absolute_difference_as_percent_of_the_mean_size": 6.7, "mean_absolute_difference_in_changes_between_members_as_percent_of_their_mean_size": 21.2}}}, {"quantity": "the polarisation that reverses across the cation planes, in μC/cm²", "methods_and_checks": ["DFT, from structures that the learned potential PET-MAD proposed. Each semilocal functional has its own relaxations, and any other method is a single point on those of r²SCAN+rVV10. The nearest checks against measurements follow, for r²SCAN+rVV10. The polarisation by the tetragonal route, against spontaneous ones inferred from Y-doped HfO2 films: 12% off on 3 values (mark 20%). This met our marks. That polarisation, against √3 times the remanent one of (111) HfO2 films with Ce, Y or Zr: 2.1 times as large on 5 values (mark 20%); the changes are 46% off; 2 of 2 go the right way. This missed our marks. A remanent value counts only the part of a film that is polar and switches."], "members": [{"member": "n = 0 (Hf16Zr16O64)", "r²SCAN+rVV10": 67.3, "r²SCAN": 68.5, "PBEsol": 67.0, "LDA": 66.7}, {"member": "n = 1 (Hf15Zr15AlTaO64)", "r²SCAN+rVV10": 70.5, "r²SCAN": 72.1, "PBEsol": 70.0, "LDA": 69.4}, {"member": "n = 2 (Hf14Zr14Al2Ta2O64)", "r²SCAN+rVV10": 74.1, "r²SCAN": 76.8, "PBEsol": 73.5, "LDA": 72.3}, {"member": "n = 4 (Hf12Zr12Al4Ta4O64)", "note": "Its own record lists a doubt. In r²SCAN, the reversed state of the route across the cation planes relaxed to a structure nearer to the Pbcn phase.", "r²SCAN+rVV10": 83.3, "PBEsol": 80.6, "LDA": 77.4}], "agreement": {"margin": 0.3, "all methods": {"on_each_member's_sign": {"agree": 4, "disagree": 0}, "on_each_pair's_order": {"agree": 6, "disagree": 0}}, "PBEsol against r²SCAN+rVV10": {"on_each_member's_sign": {"agree": 4, "disagree": 0}, "on_each_pair's_order": {"agree": 6, "disagree": 0}, "mean_difference": -1.02, "mean_absolute_difference_as_percent_of_the_mean_size": 1.4, "mean_absolute_difference_in_changes_between_members_as_percent_of_their_mean_size": 14.1}, "LDA against r²SCAN+rVV10": {"on_each_member's_sign": {"agree": 4, "disagree": 0}, "on_each_pair's_order": {"agree": 6, "disagree": 0}, "mean_difference": -2.35, "mean_absolute_difference_as_percent_of_the_mean_size": 3.2, "mean_absolute_difference_in_changes_between_members_as_percent_of_their_mean_size": 32.2}, "r²SCAN against r²SCAN+rVV10": {"on_each_member's_sign": {"agree": 3, "disagree": 0}, "on_each_pair's_order": {"agree": 3, "disagree": 0}, "mean_difference": 1.83, "mean_absolute_difference_as_percent_of_the_mean_size": 2.6, "mean_absolute_difference_in_changes_between_members_as_percent_of_their_mean_size": 22.1}}}]}